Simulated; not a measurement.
{"formula": "Cu2CdSnTe3Se", "space_group": "Cm", "property": "Mössbauer parameters", "of": {"nucleus": "119Sn"}, "method": {"name": "r²SCAN+rVV10", "program": "dft", "known_error": "In our tests its isomer shifts missed 27 measured ones by 0.12 mm/s on average, and its splittings were typically a quarter off, and too large for tin(II)."}, "notes": ["The parameters are for atoms at rest. Velocities are for the γ ray of 23.87 keV. The splitting has the sign of eQVzz, for the excited level's tabulated quadrupole moment Q of −132 mb (Stone, IAEA, INDC(NDS)-0833, 2021).", "The isomer shift is against CaSnO₃ or SnO₂, from the density at the nucleus by a straight line that is fitted to the measured shifts of 27 sites. How well it ranks similar crystals hasn't been tested.", "Spin–orbit coupling is left out, which can move the gradients at and beside Sn and Te. In our tests it moved some heavy elements' by next to nothing, and Bi's in Bi₂Se₃ by over half.", "The remaining notes are on the crystal's structure and ground state.", "r²SCAN+rVV10 puts Cu's and Ag's filled d levels too high, so such a compound's gap is typically 0.6 to 1.1 eV too narrow, and can close.", "With spin–orbit coupling a gap in r²SCAN+rVV10 is usually too narrow, so it needn't be nearer the real one than the gap without."], "values": {"sites": {"Sn": {"isomer_shift_mm_per_s": 2.03, "quadrupole_splitting_mm_per_s": -0.21, "Vzz_1e21_V_per_m2": 2.47, "asymmetry": 0.23, "Vzz_axis": "at 18° to its shortest bond (to Se)"}}}, "structure": {"cell": {"a": 8.645, "b": 8.661, "c": 7.406, "beta": 125.35}, "sites": [["Cu", "4b", 0, 0.2374, 0], ["Cd", "2a", 0.4826, 0, 0.478], ["Sn", "2a", 0.0055, 0, 0.483], ["Te", "2a", 0.6099, 0, 0.2022], ["Te", "4b", 0.1379, 0.2489, 0.7732], ["Se", "2a", 0.1045, 0, 0.2104]], "relaxed_in": "r²SCAN+rVV10", "starting_structure": "a calculated one from the Open Quantum Materials Database"}, "ground_state": {"method": "r²SCAN+rVV10", "program": "dft", "energy_above_hull_meV_per_atom": 25, "magnetic_order": "none"}, "notes_on_the_results": {"notes": ["By Löwdin's projections, Sn's valence shell holds 1.42 s and 2.19 p electrons, of which the p orbital along the axis of Vzz holds 0.70 electrons, and the two across it 0.75 each on average. These counts move charge from anions to cations, so they compare only between sites with like neighbours, and to about 0.03 electron. In our tests an imbalance of under 0.2 electron followed the gradient poorly. In a few test crystals an s electron was worth about +3.6 mm/s of shift, and a p electron −0.4."]}, "run_times": {"this_property": ["r²SCAN+rVV10 single point with electric field gradients (8 atoms, 180 k-points): 35 s on 4 vCPUs (AMD EPYC).", "r²SCAN+rVV10 single point (8 atoms, 180 k-points): 42 s on 4 vCPUs (AMD EPYC).", "Together these used 5.1 vCPU-minutes."]}}